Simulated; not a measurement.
{"property": "core-level binding energies and their shifts (XPS)", "surface": "hydroxylated anatase TiO₂(001), with 4.7 terminal OH per nm²", "species": "What this step leaves on the surface.", "step": "Ligand's substitution by a radical, on hydroxylated anatase TiO₂(001), with 4.7 terminal OH per nm²: first Ti(NMe₂)₄ binds at O–H and loses NMe₂ as HNMe₂; and in this step the radical OH replaces the grafted group's NMe₂, which leaves as a radical", "equation": "O–Ti(NMe₂)₃* + OH → O–Ti(NMe₂)₂(OH)* + NMe₂", "notation": "A star marks what is bound to the surface. The atoms before a grafted atom count the surface's hydrogens that its ligands have taken, and it may be bonded to more. NMe₂ is dimethylamido.", "molecules": ["Ti(NMe₂)₄, tetrakis(dimethylamido)titanium (TDMAT)", "OH, hydroxyl radical"], "structure_from": "r²SCAN+rVV10 in our DFT code relaxed it, after a search with a learned potential. Nothing here shows that the step occurs, and the product may have lower forms.", "series": ["Core levels after a step on several surfaces: first Ti(NMe₂)₄ binds at X–H and loses NMe₂ as HNMe₂; and in this step the radical OH replaces the grafted group's NMe₂, which leaves as a radical, changing the surface", "Core levels after a step on hydroxylated anatase TiO₂(001), with 4.7 terminal OH per nm²: first TiL₄ binds at O–H and loses L as HL; and in this step the radical OH replaces the grafted group's L, which leaves as a radical, changing the ligand L", "Core levels after a step on hydroxylated anatase TiO₂(001), with 4.7 terminal OH per nm²: first Ti(NMe₂)₄ binds at O–H and loses NMe₂ as HNMe₂; and in this step the radical R replaces the grafted group's NMe₂, which leaves as a radical, changing the radical R"], "slab": "The slab was cut from the bulk crystal, with 4 trilayers, of which the lowest 2 are held. Split water has opened every third row of its Ti–O–Ti bridges, at places that were sought with the learned potential PET-MAD and ranked in r²SCAN+rVV10. Its back has the same ending, which is held too. Here its cell has 79 O, 37 Ti, 24 H, 4 C and 2 N in all, on 1.28 nm², which makes 0.78 of the added species per nm². The spacing of the opened rows is this cell's, and the slab leaves out the real clean face's reconstruction. One OH in six gives no hydrogen bond.", "definition": "A binding energy is the energy that takes one electron out of that atom's core shell, with the other electrons relaxed and the nuclei held, as in the main line of an X-ray photoelectron spectrum (XPS). It counts from the clean face's vacuum level, with the substrate's own lines held where they are on the clean face, as spectra are aligned in practice. A measured spectrum counts from the sample's Fermi level, and so lies several eV lower, so it's the distances between the lines here, the substrate's included, that compare with one. A shift is this line less the other, so that a positive one is a higher binding energy. Its initial-state part is the change in the depth of the shell's Kohn–Sham level without a hole, and its final-state part is the rest, which is negative where the hole is better screened. Satellites, multiplets and vibrations are left out.", "method": "Plane-wave PAW DFT in VASP 6.6.1, in r²SCAN, HSE06 and PBEsol, all on that one structure, with a cutoff of 450 eV, real-space projectors, Gaussian smearing of 0.05 eV, a shifted 2×2 mesh, and the Coulomb kernel cut off across the vacuum. The PAW files are O, Ti_sv, H, C and N_GW. Each energy is the difference of two self-consistent total energies, with and without the hole (ΔSCF). The hole is spherical and has no spin, and the rest of the core is frozen. The runs have no spin. The electron leaves the slab. Our own classical correction turns the thin slab, with a hole in every cell, into a thick solid with one hole. It treats the hole as a charge in a layered dielectric (after Komsa and Pasquarello, Phys. Rev. Lett. 110, 095505, 2013), whose permittivity is the slab's own answer to a field in r²SCAN. With a hole the bands' fillings are held, with few or no empty bands, so VASP's warnings of too few bands and of their order are expected. The energy is minimised until a step gains under 3 meV, or for at most 16 steps (twice, if those still gain over 30), in PBEsol from the ground state's orbitals, and then in each other functional from the last one's. That aims at the state which grows out of the ground state, though where the hole pulls an empty level down, electrons can drift into it. HSE06 took one point of that mesh, plus r²SCAN's change from there to the whole mesh. Charges are Bader's, from critic2, and count the hole's own. They're only a rough guide to a shift, since a hole makes its atom's basin swell, and the border between two atoms of one element moves easily. So a species' gain of Bader electrons overstates what the hole draws from the slab, most of all where its atom is bonded to the surface. A bond here is a distance within about 0.4 Å of the sum of two covalent radii.", "scale": "The calculation gives only differences, so each functional is made to match one measured line of each element, which no shift depends on: Ti 2p3/2 at 453.8 eV from the Fermi level in titanium (as given by the X-Ray Data Booklet), with HSE06 made to match r²SCAN on TiCl4 gas instead; O 1s at 539.9 eV in H2O gas (as given by Ozaki et al., 2016); N 1s at 405.52 eV in NH3 gas (as given by Jana and Herbert, 2023); C 1s at 290.84 eV in CH4 gas (as given by Wang and Chong, 2025). ", "known_errors": "Our lab check was on OH, water and small molecules on oxides, half of them on TiO₂. r²SCAN missed 14 measured shifts between two lines of one element in one sample by 0.30 eV on average, or 11% of their mean size (HSE06 by 0.31 eV and PBEsol by 0.29 eV), and by 1.1 at most, and had the right sign in 14 of the 14 of 0.2 eV or more. It missed 4 distances between lines of unlike elements by 0.34 eV on average, or 0.16% (HSE06 by 0.26 eV and PBEsol by 0.53 eV), and by 0.5 at most. That met our own marks. It had no case like this one, with such a species on this sort of substrate, so these values' errors may be larger. A transition metal's own line in a compound is less sure: r²SCAN missed 6 measured shifts of Ti, Cr, Fe and Co between gases by 0.45 eV on average, or 18% (HSE06 by 0.30 eV). The scale of Ti is set in a metallic crystal, and carries over to other materials less well. On such scales r²SCAN's binding energies of gases were off from measurements by -0.1 to +0.1 eV for Sn, -1.2 to -0.3 eV for Ti, -1.1 to -0.3 eV for Cr, +0.3 to +0.4 eV for Fe and +0.2 to +0.9 eV for Co (at most 0.3%), and no other element was tested. A distance between such a line and another element's has that error too, and shifts between like compounds should be surer. On the molecules by which we chose the PAW files, r²SCAN's shifts differed on average from those of all-electron PySCF, whose whole core relaxes, by 0.09 eV for Ti (3%; 3 molecules; 0.10 eV in the final-state part alone), 0.03 eV for O (2%; 8 molecules; 0.05 eV in the final-state part alone), 0.04 eV for N (1%; 8 molecules; 0.02 eV in the final-state part alone) and 0.05 eV for C (1%; 10 molecules; 0.03 eV in the final-state part alone). In tests on a few insulators and semiconductors, a line moved by 0.03 eV on average and 0.16 at most with the holes twice as far apart, at the same coverage (21 holes, in PBEsol); by 0.03 eV on average and 0.10 at most with a thicker slab (9 holes, in PBEsol); by 0.01 eV on average and 0.08 at most with a finer k-mesh (15 holes, in PBEsol); by 0.03 eV on average and 0.13 at most with a cutoff of 600 eV and exact projectors (9 holes, in r²SCAN). Between our thin slabs of one compound, the distance of the substrate's own lines from each other varies by up to about 0.4 eV (0.7 in SrTiO₃). No shift of a surface species from a free molecule was checked against measurements, and such a one also has the error of the face's vacuum level. The lines are for this coverage, and include the field of the species in the other cells. In three PBEsol tests outside metals, a quarter of the coverage moved a line by 0.14 to 0.37 eV, or 14 to 27% of the species' change to the vacuum level. A line also depends on its structure: bonds 0.02 Å shorter moved one molecule's Hf 4f by 0.22 eV.", "substrate": {"about": "Its own lines are of a hole on one atom near the clean slab's middle, which is only 5 Å under its outermost atoms, moved by their initial-state shifts to the mean of that element's atoms there.", "binding_energy_eV": {"Ti 2p3/2": {"r²SCAN": 463.5, "HSE06": 463.84, "PBEsol": 463.03}, "O 1s": {"r²SCAN": 535.65, "HSE06": 535.76, "PBEsol": 535.69}}, "standard_deviation_of_those_atoms'_levels_in_r²SCAN_eV": {"Ti": 0.06, "O": 0.12}, "electronic_permittivity_in_the_slab's_middle_in_r²SCAN": 5.6, "change_of_the_vacuum_level_from_the_clean_face's_in_r²SCAN_eV": -0.31}, "lines": [{"line": "Ti 2p3/2", "atom": "Ti1", "which_is": "Ti in C4H13N2OTi, bonded to O and 2 N, and to O of the surface", "atoms_like_it_with_itself": 1, "bond_lengths_ang": {"O": [1.79], "N": [1.87, 1.9], "surface O": [1.92]}, "height_over_the_clean_face's_outermost_heavy_atom_ang": 1.8, "binding_energy_eV": {"r²SCAN": 461.46, "HSE06": 461.46, "PBEsol": 461.17}, "shifts": [{"from": "the substrate's own line", "eV": {"r²SCAN": -2.04, "HSE06": -2.38, "PBEsol": -1.87}, "initial-state_part_in_r²SCAN_eV": -2.49, "final-state_part_in_r²SCAN_eV": 0.45}, {"from": "free Ti(NMe2)4's Ti bonded to 4 N", "eV": {"r²SCAN": 0.89, "HSE06": 0.9, "PBEsol": 0.86}, "initial-state_part_in_r²SCAN_eV": 1.45, "final-state_part_in_r²SCAN_eV": -0.56}], "in_r²SCAN": {"bader_charge_without_and_with_the_hole_e": [2.11, 1.87], "species'_gain_of_bader_electrons_with_the_hole": 0.23, "correction_for_the_hole's_images_already_included_eV": 2.97}}, {"line": "O 1s", "atom": "O2", "which_is": "O in C4H13N2OTi, bonded to H and Ti", "atoms_like_it_with_itself": 1, "bond_lengths_ang": {"H": [0.97], "Ti": [1.79]}, "hydrogen_bonds": ["donated to O, 1.90 Å from the H"], "height_over_the_clean_face's_outermost_heavy_atom_ang": 2.0, "binding_energy_eV": {"r²SCAN": 536.19, "HSE06": 536.19, "PBEsol": 536.2}, "shifts": [{"from": "the substrate's own line", "eV": {"r²SCAN": 0.54, "HSE06": 0.43, "PBEsol": 0.51}, "initial-state_part_in_r²SCAN_eV": -0.85, "final-state_part_in_r²SCAN_eV": 1.39}, {"from": "free H2O's O bonded to 2 H", "eV": {"r²SCAN": -3.71, "HSE06": -3.71, "PBEsol": -3.7}, "initial-state_part_in_r²SCAN_eV": -0.16, "final-state_part_in_r²SCAN_eV": -3.55}], "in_r²SCAN": {"bader_charge_without_and_with_the_hole_e": [-1.25, -0.76], "species'_gain_of_bader_electrons_with_the_hole": 0.14, "correction_for_the_hole's_images_already_included_eV": 2.93}}, {"line": "N 1s", "atom": "N3", "which_is": "N in C4H13N2OTi, bonded to 2 C and Ti", "atoms_like_it_with_itself": 2, "bond_lengths_ang": {"C": [1.45, 1.45], "Ti": [1.9]}, "height_over_the_clean_face's_outermost_heavy_atom_ang": 2.2, "binding_energy_eV": {"r²SCAN": 402.86, "HSE06": 402.9, "PBEsol": 403.01}, "shifts": [{"from": "free Ti(NMe2)4's N bonded to 2 C and Ti", "eV": {"r²SCAN": 0.02, "HSE06": 0.0, "PBEsol": 0.01}, "initial-state_part_in_r²SCAN_eV": 0.95, "final-state_part_in_r²SCAN_eV": -0.93}], "in_r²SCAN": {"bader_charge_without_and_with_the_hole_e": [-1.25, -1.18], "species'_gain_of_bader_electrons_with_the_hole": 0.15, "range_of_the_like_atoms'_initial-state_shifts_from_this_one_eV": [0.0, 0.1], "correction_for_the_hole's_images_already_included_eV": 2.97}}, {"line": "C 1s", "atom": "C4", "which_is": "C in C4H13N2OTi, bonded to 3 H and N", "atoms_like_it_with_itself": 4, "bond_lengths_ang": {"H": [1.09, 1.1, 1.1], "N": [1.45]}, "height_over_the_clean_face's_outermost_heavy_atom_ang": 2.1, "binding_energy_eV": {"r²SCAN": 290.5, "HSE06": 290.53, "PBEsol": 290.46}, "shifts": [{"from": "free Ti(NMe2)4's C bonded to 3 H and N (the mean of 8 such atoms, at 290.83 eV in r²SCAN, which lie from 290.77 to 290.88)", "eV": {"r²SCAN": -0.33, "HSE06": -0.32, "PBEsol": -0.34}, "initial-state_part_in_r²SCAN_eV": 0.57, "final-state_part_in_r²SCAN_eV": -0.9}], "in_r²SCAN": {"bader_charge_without_and_with_the_hole_e": [0.34, -0.74], "species'_gain_of_bader_electrons_with_the_hole": 0.1, "range_of_the_like_atoms'_initial-state_shifts_from_this_one_eV": [-0.01, 0.07], "correction_for_the_hole's_images_already_included_eV": 2.97}}, {"line": "O 1s", "atom": "O5", "which_is": "surface O bonded to Ti, and to Ti of the species", "atoms_like_it_with_itself": 1, "bond_lengths_ang": {"Ti": [1.78], "species Ti": [1.92]}, "hydrogen_bonds": ["accepted from O, 1.57 Å from the H"], "height_over_the_clean_face's_outermost_heavy_atom_ang": 0.0, "binding_energy_eV": {"r²SCAN": 535.62, "HSE06": 535.67, "PBEsol": 535.7}, "shifts": [{"from": "the substrate's own line", "eV": {"r²SCAN": -0.03, "HSE06": -0.09, "PBEsol": 0.02}, "initial-state_part_in_r²SCAN_eV": -0.36, "final-state_part_in_r²SCAN_eV": 0.33}], "in_r²SCAN": {"bader_charge_without_and_with_the_hole_e": [-1.15, -0.73], "correction_for_the_hole's_images_already_included_eV": 2.65}}], "agreement_of_the_functionals": {"shifts_whose_sign_they_agree_on": 5, "shifts_whose_sign_they_disagree_on": 0, "other_shifts_within_0.1_eV_of_zero_in_one_or_more": 2, "their_mean_span": "0.12 eV, or 11% of the shifts' mean size"}, "clean_face's_top_atoms'_binding_energies_in_r²SCAN_eV": ["O bonded to H and Ti, 0.1 Å deep: 536.17", "O bonded to H and Ti, 0.1 Å deep: 536.97", "Ti bonded to 5 O, 1.7 Å deep: 463.21", "O bonded to 2 Ti, 0.9 Å deep: 535.73", "O bonded to 3 Ti, 1.9 Å deep: 535.79", "O bonded to 3 Ti, 3.5 Å deep: 535.63"], "structure": {"about": "In Å, with z along the outward normal. The atoms with lines are numbered, and the rest of the species and the slab's nearest atoms follow.", "cell_ang": [[11.325, 0.0, 0.0], [0.0, 11.325, 0.0], [0.0, 0.0, 26.0]], "atoms": ["Ti1 0.00 0.00 0.00", "O2 1.75 0.33 0.19", "N3 -1.07 1.51 0.42", "C4 -0.51 2.84 0.32", "O5 -0.29 -0.49 -1.83", "C -1.87 -2.04 0.63", "N -0.52 -1.56 0.89", "C 0.29 -2.51 1.63", "H -1.84 -3.02 0.13", "H -2.45 -2.13 1.55", "H -2.40 -1.36 -0.05", "H -0.15 -2.73 2.61", "H 1.29 -2.10 1.78", "H 0.37 -3.46 1.08", "C -2.45 1.54 0.85", "H -2.85 0.53 0.96", "H -3.07 2.07 0.12", "H -2.55 2.05 1.81", "H 0.53 2.80 -0.03", "H -1.08 3.45 -0.39", "H -0.53 3.36 1.29", "H 2.50 0.13 -0.40", "H -0.18 -2.06 -1.89", "Ti -0.29 0.53 -3.29", "O 3.64 -0.44 -1.80", "H 3.52 -1.43 -1.82", "H 7.28 -2.06 -1.81", "O -0.03 -3.04 -1.96", "O 7.03 -0.49 -1.83", "O -0.27 2.23 -2.73", "O 1.61 0.28 -3.75", "O -2.20 0.28 -3.72", "O 7.33 -3.05 -1.88", "O -4.04 2.25 -2.71", "Ti 3.49 0.55 -3.30", "O -0.30 5.50 -2.65", "Ti -0.29 3.89 -3.48", "O 3.46 2.24 -2.70", "H 6.12 -0.44 -1.48", "H 2.17 -2.97 -1.75", "O -0.30 0.09 -5.27", "O 3.11 -2.96 -1.99"]}, "run_times": ["the ground state of a slab in VASP, in PBEsol and then r²SCAN, with its answer to a field (146 atoms): 1,353 s on 16 vCPUs (Intel Xeon).", "the ground state of a slab in VASP, in PBEsol and then r²SCAN and then HSE06 (146 atoms): 5,905 s on 16 vCPUs (AMD EPYC).", "a core hole of a slab in VASP, in PBEsol and then r²SCAN, 5 runs (146 atoms): 623 to 1,367 s each on 16 vCPUs (AMD EPYC, Intel Xeon).", "a core hole of a slab in VASP, in PBEsol and then r²SCAN and then HSE06, 5 runs (146 atoms): 2,508 to 3,133 s each on 16 vCPUs (AMD EPYC, Intel Xeon)."]}